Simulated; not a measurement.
{"formula": "Ti2Pd2Sn", "space_group": "R-3m", "property": "optical response and colour of a metal", "method": {"name": "r²SCAN", "program": "dft", "known_error": "In our tests on 21 metals, its reflectance near 633 nm missed the measured one by 4 percentage points in the median, but by 19 to 28 in copper, TiN and AuAl₂, and in an earlier test by 38 in VN."}, "notes": ["The spectrum is that of independent particles, without local fields or spin–orbit coupling. The free electrons' damping isn't calculated, but taken as 0.1 eV. The transitions between bands are smeared by 0.1 eV, and their lifetimes, which would smooth peaks and dips, are left out.", "A reflectance is a flat surface's at normal incidence, and the colour is that of its mirror reflection in daylight. They and ε are means over polarisations. The film is free-standing and has that mean ε, and the sunlight is AM1.5G. The sphere is far smaller than the wavelength, and a value for a range is a mean over photon energy.", "These are the figures of the magnetic order that is given, and can change much with that order. The plasma energy and colour can be far off if the moments are false.", "The lowest plasmon is taken as the first energy at which ε₁ rises through zero with an ε₂ under 2, or under 5 if that zero is sharp. The strongest peak of energy loss can lie far higher. Over 8 eV ε₁ often grazes zero, so the plasmon can be many eV wide, and another zero could have counted. Its energy hasn't been tested against measurement.", "The remaining notes are on the crystal's structure and ground state.", "r²SCAN can give a metal moments that are too large, or that the real one lacks, and can choose the wrong order."], "values": {"unscreened_plasma_energy_of_free_electrons_eV": 2.82, "least_unscreened_plasma_energy_over_polarisations_eV": 2.33, "polarisation_of_plasmon_and_onset": "across c", "lowest_plasmon_eV": 13.56, "interband_onset_eV": null, "reflectance_percent": {"450 nm": 51, "550 nm": 55, "633 nm": 54, "650 nm": 53}, "permittivity_at_633_nm": {"ε1": 7.6, "ε2": 25}, "interband_ε2": {"0.5 eV": 38, "0.75 eV": 31, "1 eV": 31, "1.25 eV": 26, "1.5 eV": 24, "2 eV": 26, "3 eV": 14, "5 eV": 9.3}, "colour_CIELAB": {"L*": 79, "a*": -2, "b*": 4, "C*": 4}, "sunlight_absorbed_by_an_opaque_piece_percent": 46, "daylight_through_a_10_nm_film_percent": 19, "width_of_hyperbolic_range_eV": 0.0, "absorption_of_a_small_sphere_in_water_um2_per_um3": {"400 to 700 nm": 13, "700 to 1350 nm": 4.5}, "mean_interband_ε2_from_800_to_2500_nm": 29}, "structure": {"cell": {"a": 4.493, "c": 14.275}, "sites": [["Ti", "6c", 0, 0, 0.2067], ["Pd", "6c", 0, 0, 0.4044], ["Sn", "3a", 0, 0, 0]], "relaxed_in": "r²SCAN", "starting_structure": "a calculated one from the Alexandria database"}, "ground_state": {"method": "r²SCAN", "program": "dft", "energy_above_hull_meV_per_atom": 30, "magnetic_order": "ferromagnetic"}, "notes_on_the_results": {"notes": ["The free electrons' plasma energy is 2.82 eV (3.0 across c and 2.3 along c). The plasmon is given for light polarised across c, where the crystal conducts best. That polarisation's ε₁ first rises through zero at 0.62 eV, but with an ε₂ of 40 that is too damped to count as a plasmon. The lowest zero that is sharp, or has little loss, is the plasmon at 13.56 eV.", "For light polarised across c, the ε₂ of the transitions between bands is already over 1 at 0.3 eV, the lowest energy that is looked at, so no onset is given. A clear window, in which it stays under 1 just above the plasmon, is looked for only where the plasmon lies under 5 eV.", "At 633 nm, depending on the polarisation, it reflects 53% across c and 56% along c, a contrast of 3 points.", "The absorption of a small sphere of it in water has no strong, clear peak between 0.5 and 5 eV, but rises to 57 μm² per μm³ by 5 eV. The sphere's plasmon needs ε₁ near −3.5 and a small ε₂.", "From 3.26 eV to 3.64 eV, ε₁ is negative for one polarisation and positive for another, and that is the widest of several such stretches. But to count as hyperbolic it has to be larger in size than ε₂ in both, and no such range is 0.05 eV wide. Within that stretch it comes nearest at 3.41 eV, where ε is 0.98 + 12i across c and −0.93 + 11i along c."]}, "run_times": {"this_property": ["r²SCAN single point with independent-particle optics (5 atoms, 1,600 k-points, 85 bands, k·p interpolation between the k-points, spin-polarised): 2.1 min on 4 vCPUs (AMD EPYC)."]}}